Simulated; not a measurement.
{"formula": "Ba2TeSe", "space_group": "R-3m", "property": "surface energy and band edges", "of": {"face": "(1 0 -1 4)", "termination": "Ba2TeSe, with Ba2TeSe at 3.40 Å beneath it as cut"}, "method": {"name": "r²SCAN+rVV10 on a slab, with HSE06 for the band edges that are marked so", "program": "dft", "known_error": "In our tests on ten faces, ionisation energies were on average 0.4 eV off in HSE06 and 0.8 in r²SCAN, and up to 1.1 and 1.7 too low (MgO), and seven faces' affinities 0.3 and 0.4 eV off on average, and up to 0.9 and 1.2; the surface energy is untested."}, "notes": ["The cut breaks 4.3 Ba–Se (3.34 Å) and 4.3 Ba–Te (3.47 Å) bonds per nm², for the two new faces together.", "The slab is bare and stoichiometric. A learned potential (PET-OMat) chose its cut and starting positions, from which r²SCAN+rVV10 relaxed it, with its middle held. A reconstruction may have been missed.", "The remaining notes are on the crystal's structure and ground state.", "The gap in r²SCAN+rVV10 is typically 20 to 30% too narrow, by our tests.", "With spin–orbit coupling a gap in r²SCAN+rVV10 is usually too narrow, so it needn't be nearer the real one than the gap without."], "values": {"surface_energy_J_per_m2": 0.4, "ionisation_energy_eV": 4.49, "electron_affinity_eV": 2.52, "ionisation_energy_hse06_eV": 4.7, "electron_affinity_hse06_eV": 2.32, "gap_at_face_eV": 1.96, "tensile_surface_stress_averaged_over_directions_N_per_m": 0.6, "outer_atoms_move_out_from_slab_middle_A": {"Ba": -0.07, "Se": -0.09, "Te": 0.08}}, "structure": {"cell": {"a": 4.81, "c": 23.646}, "sites": [["Ba", "6c", 0, 0, 0.2451], ["Te", "3a", 0, 0, 0], ["Se", "3b", 0, 0, 0.5]], "relaxed_in": "r²SCAN+rVV10", "starting_structure": "a calculated one from the Alexandria database", "slab": {"atoms": 28, "thickness_A": 23.8, "surface_cell": {"a": 4.81, "b": 9.64, "gamma": 90.0}}}, "ground_state": {"method": "r²SCAN+rVV10", "program": "dft", "energy_above_hull_meV_per_atom": 12, "magnetic_order": "none"}, "notes_on_the_results": {"notes": ["The values leave out spin–orbit coupling, which takes the crystal's gap from 1.96 to 1.73 eV, and can move both band edges."]}, "run_times": {"this_property": ["The learned potential PET-OMat, first guess at the structure, which DFT may not use (4 atoms): 10 s on 4 vCPUs (AMD EPYC).", "The learned potential PET-OMat, screening and relaxations of candidate slabs, 3 runs (at most 128 atoms): from 24 s (1 face) to 94 s (13 faces) on 16 vCPUs (Intel Xeon), summing to 2.4 min.", "r²SCAN+rVV10 relaxation in a fixed cell, 8 runs (cell with vacuum): from 16 s (20 atoms, 8 k-points, 4 steps) to 48 s (44 atoms, 4 k-points, 5 steps) on 16 vCPUs, summing to 4.2 min.", "r²SCAN+rVV10 single point, 10 runs (cell with vacuum): from 13 s (32 atoms, 4 k-points) to 41 s (48 atoms, 9 k-points) on 16 vCPUs, summing to 4.4 min.", "r²SCAN+rVV10 single point, 5 runs: from 8 s (4 atoms, 120 k-points) to 22 s (28 atoms, 2 k-points, cell with vacuum) on 4 vCPUs (AMD EPYC), summing to 71 s.", "r²SCAN+rVV10 single point with band energies, 4 runs (cell with vacuum): from 34 s (28 atoms, 15 k-points, bands at 18 k-points) to 1.9 min (48 atoms, 9 k-points, bands at 17 k-points) on 16 vCPUs (AMD EPYC), summing to 5.7 min.", "r²SCAN+rVV10 single point with band energies, 2 runs (4 atoms, bands at 1 k-point): 4 s (49 k-points) and 5 s (64 k-points) on 4 vCPUs (AMD EPYC).", "HSE06 single point, 5 runs: from 7 s (4 atoms, 64 k-points) to 80 s (32 atoms, 4 k-points, cell with vacuum) on 16 vCPUs (AMD EPYC), summing to 4.2 min.", "Together these used 5.7 vCPU-hours.", "These runs were for 4 cuts of its faces together."]}}